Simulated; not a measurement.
{"formula": "Rb3ZnNi2F9", "space_group": "P-3m1", "property": "band gap", "method": {"name": "HSE06, without phonons or spin–orbit coupling", "program": "dft", "known_error": "In our tests on 44 magnetic insulators of 3d metals, HSE06 missed the measured gap, mostly an edge of absorption, by 0.7 eV on average, and was usually too wide."}, "notes": ["Excitations within a partly filled d shell can absorb light far below this gap.", "The remaining notes are on the crystal's structure and ground state.", "r²SCAN+U can choose the wrong magnetic order, or give one to a crystal that really has none."], "caution": "The crystal's structure or ground state is in some doubt; see the notes after the results.", "values": {"band_gap_eV": 6.27, "gap_type": "direct", "valence_top_at": "L", "conduction_bottom_at": "L", "least_direct_gap_eV": 6.27, "sizes_of_the_largest_moments_within_atomic_spheres_μB": {"Ni": 1.76}}, "structure": {"cell": {"a": 5.779, "c": 7.078}, "sites": [["Rb", "1a", 0, 0, 0], ["Rb", "2d", "1/3", "2/3", 0.3325], ["Zn", "1b", 0, 0, 0.5], ["Ni", "2d", "1/3", "2/3", 0.8337], ["F", "3e", 0.5, 0, 0], ["F", "6i", 0.1674, 0.8326, 0.6675]], "relaxed_in": "r²SCAN+U (U = 2.4 eV on Ni)", "starting_structure": "a calculated one from the Alexandria database"}, "ground_state": {"method": "r²SCAN+U", "program": "dft", "energy_above_hull_meV_per_atom": 2, "band_gap_eV": 5.13, "magnetic_order": "antiferromagnetic"}, "notes_on_the_results": {"notes": ["The remaining notes are on the crystal's structure and ground state.", "In rougher runs, whose k-points may differ, another magnetic order lies only 1.1 meV per Ni above the one that is given, and has a gap in r²SCAN+U that is about 0.3 eV narrower."]}, "run_times": {"this_property": ["HSE06 single point with band energies (15 atoms, 36 k-points, bands at 4 k-points, spin-polarised): 37 s on 16 vCPUs (AMD EPYC)."]}}